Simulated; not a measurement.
{"series": "Knocking Hf, kicked with all its shared ligands, off bare monoclinic HfO₂(-111), along the normal, after a modification (1 in the cell, or 0.8 per nm²)", "what_changes": "the modifier, and with it the site", "about": "These values are gathered from the members' own records, and the series may have further members that aren't given here. A pair of members is compared in the methods that have both. The methods disagree on it if two put it in opposite orders, each by more than any stated margin, and it's otherwise too close to tell if one is within that margin. Signs are counted likewise. A percentage is null where the mean size is within the margin. Agreement between methods doesn't show that they're right.", "quantities": [{"quantity": "the least kick that takes it off, in eV", "methods_and_checks": ["Molecular dynamics in r²SCAN in VASP, on few k-points, with each threshold found to within 3%. Where surfaces are compared, each has one site, chosen for its few bonds to the host, and beside a foreign atom if any is. It needn't be the easiest site. A group's atoms all get the same velocity, and the threshold for a recoil of just one of them could be quite different. A sample was searched again in other functionals. Three thresholds in r²SCAN were checked against electron-beam damage. A threshold's largest part is the energy to free an atom, which was checked by 24 elements' cohesive energies, without zero-point or spin–orbit terms. In r²SCAN those are a mean of 0.36 eV (6%) off, and the differences between elements 0.51 eV (25%), of which 94% have the right sign. The three thresholds meet the marks that were set beforehand, and those differences miss theirs, of 20%. Neither check has a surface of this sort, so it's unchecked."], "members": [{"member": "O replaced by 2 Br: HfBr₂ from atom 96, with 8 bonds to Hf and O", "note": "HfBr₂O leaves. After a weaker kick it comes back while moving fast sideways, and might then bounce off. Its own record lists doubts.", "r²SCAN": 17.4}, {"member": "O replaced by 2 Cl: HfCl₂ from atom 96, with 8 bonds to Hf and O", "note": "HfCl₂O leaves. Its own record lists doubts.", "r²SCAN": 16.7, "PBEsol": 15.8, "RPBE": 14.0}, {"member": "O replaced by 2 F: HfF₂ from atom 98, with 8 bonds to Hf and O", "note": "HfF₂O leaves. After a weaker kick it comes back while moving fast sideways, and might then bounce off. Its own record lists doubts.", "r²SCAN": 20.2}]}, {"quantity": "the frozen removal energy, in eV", "methods_and_checks": ["In VASP, on few k-points. The energy to take the kicked atoms far away with every atom frozen, theirs and the slab's, as single points on the r²SCAN structure. The slab and the free atoms are each neutral, and each the lowest that a few starting spins led to. The other methods start from r²SCAN's electronic states, and only rVV10 has long-range dispersion. Nothing relaxes, so it's more than a desorption energy. It can't be measured."], "members": [{"member": "O replaced by 2 Br: HfBr₂ from atom 96, with 8 bonds to Hf and O", "note": "Its own record lists doubts.", "r²SCAN": 19.48, "r²SCAN+rVV10": 20.12, "PBEsol": 19.12, "RPBE": 16.42, "HSE06": 19.5}, {"member": "O replaced by 2 Cl: HfCl₂ from atom 96, with 8 bonds to Hf and O", "note": "Its own record lists doubts.", "r²SCAN": 19.65, "r²SCAN+rVV10": 20.25, "PBEsol": 19.29, "RPBE": 16.59, "HSE06": 19.68}, {"member": "O replaced by 2 F: HfF₂ from atom 98, with 8 bonds to Hf and O", "note": "Its own record lists doubts.", "r²SCAN": 21.65, "r²SCAN+rVV10": 22.13, "PBEsol": 21.08, "RPBE": 18.3, "HSE06": 21.72}], "agreement": {"margin": 0.1, "all methods": {"on_each_member's_sign": {"agree": 3, "disagree": 0}, "on_each_pair's_order": {"agree": 3, "disagree": 0}}, "r²SCAN+rVV10 against r²SCAN": {"on_each_member's_sign": {"agree": 3, "disagree": 0}, "on_each_pair's_order": {"agree": 3, "disagree": 0}, "mean_difference": 0.573, "mean_absolute_difference_as_percent_of_the_mean_size": 2.8, "mean_absolute_difference_in_changes_between_members_as_percent_of_their_mean_size": 7.4}, "PBEsol against r²SCAN": {"on_each_member's_sign": {"agree": 3, "disagree": 0}, "on_each_pair's_order": {"agree": 3, "disagree": 0}, "mean_difference": -0.43, "mean_absolute_difference_as_percent_of_the_mean_size": 2.1, "mean_absolute_difference_in_changes_between_members_as_percent_of_their_mean_size": 9.7}, "RPBE against r²SCAN": {"on_each_member's_sign": {"agree": 3, "disagree": 0}, "on_each_pair's_order": {"agree": 3, "disagree": 0}, "mean_difference": -3.16, "mean_absolute_difference_as_percent_of_the_mean_size": 15.6, "mean_absolute_difference_in_changes_between_members_as_percent_of_their_mean_size": 13.4}, "HSE06 against r²SCAN": {"on_each_member's_sign": {"agree": 3, "disagree": 0}, "on_each_pair's_order": {"agree": 3, "disagree": 0}, "mean_difference": 0.04, "mean_absolute_difference_as_percent_of_the_mean_size": 0.2, "mean_absolute_difference_in_changes_between_members_as_percent_of_their_mean_size": 2.3}}}]}